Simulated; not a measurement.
{"material": "amorphous SrTiO₃", "defect": "interstitial H", "method": "These results are calculated by density functional theory, in the hybrid HSE06 unless a key names another functional. The film is modelled by 6 periodic cells, with no surface, which were chosen from 8 for a low energy and a wide gap. First the learned potential PET-MAD-S 1.6 quenched them from the melt at about 60 K/ps, with springs to keep hot anions from pairing. r²SCAN then aged each by keeping whichever of over 100 local disturbances lowered it, and r²SCAN+rVV10 relaxed it to zero stress. Plain r²SCAN then relaxed its atoms once more. Each site is a random hollow of a cell. The film only relaxes about the defect, and isn't melted or annealed with it, so an impurity that was there during growth may be bonded otherwise. The search can move the defect by a bond or more, and to another place at each charge. Our plane-wave PAW DFT code relaxed each charge at fixed volume and spin, first in r²SCAN (500 eV) from distorted starts and from the neighbouring charges' structures, and then in HSE06 (450 eV) from the best of those, at Γ. Spin–orbit coupling and zero-point motion are left out. Charged cells have Kumagai and Oba's correction, and vertical levels that of Gake et al., both in our own code, with the film's dielectric constants from perturbation theory in r²SCAN, at Γ in one to three of its cells.", "known_error": "In our tests, mostly on vacancies, H and main-group guests in oxides and nitrides, a site's thermodynamic level in HSE06 moved by 0.05 eV in VASP at the same structures (root mean square), by 0.2 in a cell four times as large, and by 0.2 with 60% more starts, which moved a mean of six sites by 0.1. Most hardly moved, and a few by 1 eV or more. Those starts moved HSE06's vertical levels by 0.4 eV, and formation energies in both HSE06 and r²SCAN by 0.2, apart from two sites in Si₃N₄. Where we compared them, HSE06's gaps of such cells lay from about 1.5 eV under measured ones (SiO₂ and AlN) to about 1 over (Nb₂O₅), so whether a level near an edge is in a real film's gap isn't settled.", "check_against_measurements": "In HSE06, eleven vertical levels in amorphous oxides were 0.9 eV from measured absorption, photoemission and detrapping energies (root mean square), which misses our bar of 0.6, though an absorption also has the attraction that these leave out. The error in a change was 1.2 eV, against 2.1 for predicting none. HSE06's thermodynamic levels in two silicate glasses failed against redox potentials in melts: under 80% of pairs were in order, and changes were worse than predicting none. A melt compensates each charge and these cells don't, and the errors follow the defect's charge, by about 1 eV for each unit.", "definitions": "A level is the Fermi level at which two relaxed charges are equal in energy, whatever barrier lies between them. A vertical level keeps the atoms of its first charge, and has no attraction between electron and hole. Each method's edges are its own highest filled and lowest empty levels of the same cell with nothing added. They can be tail states, and they and the film's own traps can lie on the miscoordinated atoms that a fast quench leaves. U is the level at which a charge gains an electron less that at which it loses one. It is given only at sites where every carrier is on or beside the defect, so its mean needn't be the difference of the mean levels. A carrier counts as spread if under about half of it lies in a sphere of 15 atoms' volume. So small a cell can't hold a shallow, hydrogen-like state. A state with no unpaired electron is spin-restricted. Each method has its own state of each charge, which is the lowest that it found, except that one with a spread carrier has to be 0.7 eV lower to count, and one with a carrier trapped elsewhere 0.5 eV. Charges that weren't tried can be lower, as the film itself can trap further carriers. A bond is any contact within 0.45 Å of the covalent radii's sum that no third atom bridges at over 80°. Formation energies have the Fermi level at the method's own valence edge, and exchange atoms with H₂ molecules. They leave out what the glass itself gained, where undoing the defect shows a gain.", "charges_tried": ["+1", "0", "−1"], "sites": 6, "levels": [{"charges": "+1/0", "above_valence_edge_in_hse06_ev": {"mean": 3.83, "standard_deviation": 0.13, "sites": 6}, "below_conduction_edge_in_hse06_ev": {"mean": 0.97, "standard_deviation": 0.14, "sites": 6}, "above_valence_edge_by_site_in_hse06_ev": [3.98, 3.97, 3.67, 3.7, 3.84, 3.83], "above_valence_edge_where_all_carriers_are_on_or_beside_the_defect_in_hse06_ev": {"mean": 3.84, "standard_deviation": 0.13, "sites": 3}, "above_valence_edge_in_r2scan_ev": {"mean": 3.21, "standard_deviation": 0.1, "sites": 6}, "notes_on_hse06": ["At 3 of the 6 sites a carrier lies mainly on the film's atoms beyond the defect's first neighbours at charge 0, in a trap that the film has anyway or that the defect made.", "At 3 of the 6 sites the spin changes on the atoms beside the H, and hardly on the H itself."]}, {"charges": "0/−1", "above_valence_edge_in_hse06_ev": {"mean": 3.89, "standard_deviation": 0.39, "sites": 6}, "below_conduction_edge_in_hse06_ev": {"mean": 0.91, "standard_deviation": 0.48, "sites": 6}, "above_valence_edge_by_site_in_hse06_ev": [3.85, 3.34, 4.03, 4.52, 3.79, 3.82], "above_valence_edge_where_all_carriers_are_on_or_beside_the_defect_in_hse06_ev": {"mean": 3.88, "standard_deviation": 0.6, "sites": 3}, "above_valence_edge_in_r2scan_ev": {"mean": 2.86, "standard_deviation": 0.38, "sites": 6}, "notes_on_hse06": ["At 3 of the 6 sites a carrier lies mainly on the film's atoms beyond the defect's first neighbours at charge 0, in a trap that the film has anyway or that the defect made.", "At 3 of the 6 sites the spin changes on the atoms beside the H, and hardly on the H itself."]}, {"charges": "+1/−1", "above_valence_edge_in_hse06_ev": {"mean": 3.86, "standard_deviation": 0.15, "sites": 6}, "below_conduction_edge_in_hse06_ev": {"mean": 0.94, "standard_deviation": 0.25, "sites": 6}, "above_valence_edge_by_site_in_hse06_ev": [3.92, 3.65, 3.85, 4.11, 3.82, 3.82], "above_valence_edge_in_r2scan_ev": {"mean": 3.03, "standard_deviation": 0.17, "sites": 6}}], "vertical_levels": [{"from_charge": "+1", "to_charge": "0", "above_valence_edge_in_hse06_ev": {"mean": 4.77, "sites": 1}, "below_conduction_edge_in_hse06_ev": {"mean": 0.02, "sites": 1}, "above_valence_edge_by_site_in_hse06_ev": [null, null, null, 4.77, null, null], "notes_on_hse06": ["At 5 of the 6 sites there is no value, as a carrier lay away from the defect, the orbital nearest the gap wasn't the defect's, the changed state wasn't found on it, or a calculation failed. The mean leaves such sites out."]}, {"from_charge": "0", "to_charge": "+1", "above_valence_edge_in_hse06_ev": {"mean": 2.45, "standard_deviation": 0.25, "sites": 3}, "below_conduction_edge_in_hse06_ev": {"mean": 2.47, "standard_deviation": 0.27, "sites": 3}, "above_valence_edge_by_site_in_hse06_ev": [null, 2.67, null, 2.5, 2.18, null], "notes_on_hse06": ["At 3 of the 6 sites there is no value, as a carrier lay away from the defect, the orbital nearest the gap wasn't the defect's, the changed state wasn't found on it, or a calculation failed. The mean leaves such sites out."]}, {"from_charge": "−1", "to_charge": "0", "above_valence_edge_in_hse06_ev": {"mean": 0.45, "standard_deviation": 0.21, "sites": 6}, "below_conduction_edge_in_hse06_ev": {"mean": 4.36, "standard_deviation": 0.28, "sites": 6}, "above_valence_edge_by_site_in_hse06_ev": [0.24, 0.27, 0.68, 0.37, 0.73, 0.41]}], "u_by_charge_in_hse06_ev": {"0": {"mean": 0.05, "standard_deviation": 0.73, "sites": 3}}, "states_in_hse06": [{"charge": "+1", "sites_by_where_its_carriers_lie": {"on or beside the defect": 6}, "sites_where_it_is_the_lowest_of_the_charges_tried_somewhere_in_the_gap": 6, "sites_by_unpaired_electrons": {"0": 6}, "bonds_of_the_added_H": {"O": {"mean_number": 1.0, "mean_length_angstrom": 0.98}, "Sr": {"mean_number": 0.8, "mean_length_angstrom": 2.65}}, "formation_energy_in_hse06_ev": {"mean": -3.42, "standard_deviation": 0.2, "sites": 6}, "formation_energy_in_r2scan_ev": {"mean": -2.57, "standard_deviation": 0.2, "sites": 6}}, {"charge": "0", "sites_by_where_its_carriers_lie": {"some trapped elsewhere in the film": 3, "on or beside the defect": 3}, "sites_where_it_is_the_lowest_of_the_charges_tried_somewhere_in_the_gap": 2, "sites_by_unpaired_electrons": {"1": 6}, "sites_by_element_with_most_spin": {"Ti": 6}, "the_guests_spin_and_bonds_are_of": "the 3 of these sites with no carrier elsewhere", "spin_on_the_added_H_where_the_state_has_unpaired_electrons": {"mean": 0.01, "standard_deviation": 0.01, "sites": 3}, "bonds_of_the_added_H": {"O": {"mean_number": 1.0, "mean_length_angstrom": 0.98}, "Sr": {"mean_number": 0.3, "mean_length_angstrom": 2.65}}, "formation_energy_in_hse06_ev": {"mean": 0.41, "standard_deviation": 0.26, "sites": 6}, "formation_energy_in_r2scan_ev": {"mean": 0.63, "standard_deviation": 0.26, "sites": 6}}, {"charge": "−1", "sites_where_it_is_the_lowest_of_the_charges_tried_somewhere_in_the_gap": 6, "sites_by_unpaired_electrons": {"0": 6}, "bonds_of_the_added_H": {"Sr": {"mean_number": 2.0, "mean_length_angstrom": 2.47}, "Ti": {"mean_number": 0.8, "mean_length_angstrom": 1.94}}, "formation_energy_in_hse06_ev": {"mean": 4.3, "standard_deviation": 0.18, "sites": 6}, "formation_energy_in_r2scan_ev": {"mean": 3.49, "standard_deviation": 0.2, "sites": 6}}], "film": {"cells": 6, "atoms_in_a_cell": {"O": 63, "Sr": 21, "Ti": 21}, "atoms_of_all_its_cells_by_number_of_bonds_in_r2scan": {"O": {"2": 2, "3": 56, "4": 251, "5": 65, "6": 4}, "Sr": {"4": 1, "5": 1, "6": 40, "7": 49, "8": 28, "9": 6, "11": 1}, "Ti": {"4": 16, "5": 76, "6": 34}}, "density_in_r2scan_rvv10_g_per_cm3": 4.22, "static_dielectric_constant_in_r2scan": 15.33, "electronic_dielectric_constant_in_r2scan": 3.77, "gap_in_hse06_ev": 4.81, "gap_in_r2scan_ev": 3.46, "cells_found_to_trap_one_hole_stably_with_nothing_added_in_hse06": "6 of 6", "level_of_that_hole_above_valence_edge_in_hse06_ev": {"mean": 0.97, "standard_deviation": 0.1, "sites": 6}, "cells_found_to_trap_one_electron_stably_with_nothing_added_in_hse06": "6 of 6", "level_of_that_electron_above_valence_edge_in_hse06_ev": {"mean": 4.03, "standard_deviation": 0.15, "sites": 6}}, "run_times": ["a batch of r²SCAN relaxations in our DFT code, 127 runs (105 to 106 atoms): 13 to 1,150 s each on 16 vCPUs (AMD EPYC, Intel Xeon).", "a batch of HSE06 relaxations in our DFT code, 32 runs (2 to 106 atoms): 13 to 1,174 s each on 16 vCPUs (AMD EPYC).", "a batch of HSE06 single points in our DFT code, 6 runs (106 atoms): 85 to 241 s each on 16 vCPUs (AMD EPYC)."]}